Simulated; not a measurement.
{"formula": "C7H5N", "space_group": "C2/c", "property": "Bader charges", "method": {"name": "r²SCAN+rVV10, with Bader's analysis of an all-electron density by linearised augmented plane waves (LAPW), on the structure that was relaxed by PAW", "program": "dft", "known_error": "We give no figure for the error by LAPW, which is used since the crystal has a C–C bond under 1.3 Å. How the electrons of a short C–C bond, triple or double, are divided between its two carbons is sensitive to the method and the basis, so those carbons' own charges are less sure than an element's mean."}, "notes": ["Sites are numbered by element in the order of the structure's list, and are given only where an element's atoms differ by 0.05 e or more.", "A Bader charge is not an oxidation state: in a salt it's usually smaller, and in an alloy it also counts how the atoms share the space.", "Our own script averages the atoms' charges, and gives any maximum of the density on a bond between two like atoms of a non-metal or metalloid to those atoms.", "The remaining notes are on the crystal's structure and ground state.", "In a crystal of molecules, the gap in r²SCAN+rVV10 was typically 35 to 45% narrower than by G₀W₀ in our tests."], "values": {"mean_charges_e": {"C": 0.11, "H": 0.09, "N": -1.27}, "charges_of_unlike_sites_e": {"C1": -0.04, "C2": -0.36, "C3": 0.08, "C4": 0.56, "C5": 0.0, "H1": 0.26, "H2": 0.04, "H3": 0.06}, "mean_basin_volumes_Å3": {"C": 11.8, "H": 6.0, "N": 16.0}}, "structure": {"cell": {"a": 9.598, "b": 8.637, "c": 7.069, "beta": 118.33}, "sites": [["C", "4e", 0, 0.0679, 0.25], ["C", "4e", 0, 0.2079, 0.25], ["C", "4e", 0, 0.3721, 0.25], ["C", "8f", 0.1305, 0.3836, 0.7934], ["C", "8f", 0.1369, 0.4563, 0.2949], ["H", "4e", 0, 0.9426, 0.25], ["H", "8f", 0.2368, 0.3178, 0.8299], ["H", "8f", 0.2472, 0.3983, 0.3337], ["N", "4e", 0, 0.6975, 0.25]], "relaxed_in": "r²SCAN+rVV10", "starting_structure": "a measured one from the Crystallography Open Database"}, "ground_state": {"method": "r²SCAN+rVV10", "program": "dft", "energy_above_hull_meV_per_atom": 366, "magnetic_order": "none"}, "notes_on_the_results": {"notes": ["The remaining notes are on the crystal's structure and ground state.", "Its volume ends 9% smaller than in the measured structure from which it began. The calculation leaves out thermal and zero-point expansion."]}, "run_times": {"this_property": ["r²SCAN+rVV10 all-electron LAPW single point with Bader charges (26 atoms, 144 k-points): 2.0 min on 16 vCPUs (Intel Xeon)."]}}